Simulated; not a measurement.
{"material": "amorphous SiO₂/largely crystalline HfO₂ with an oxide layer of 50% Be and 50% V", "family": "dipole layers between amorphous silica and largely crystalline hafnia", "design": {"dopant": "V", "codopant": "Be", "share": 50}, "added_cations_1e14_per_cm2": {"Be": 3.63, "V": 3.63}, "method": "Learned potentials made this structure. NEP89 quenched the two films, and PET-MAD relaxed them, and then, with every mass set to 25 u, melted the middle of the stack at 5000 K, held it at 3200 K for 4.5 ps, cooled it to 1400 K in 9 ps and then to 100 K, and relaxed it. r²SCAN at 500 eV (PAW, Γ point, dipole correction) then relaxed it for up to 12 steps, towards 0.12 eV/Å. Atoms tagged 0 stayed where the potentials put them, and those tagged 2 moved as one body. The undoped stacks' and crystalline oxides' values were calculated beforehand in the DFT code, with the same PAW files. A threshold shift is the vacuum step of a blank, which is the same stack with a layer of HfO₂, less this stack's.", "check_against_measurements": "This method missed its check: for six elements, differences between mean shifts were 0.32 V off, where 0.25 was allowed and predicting no change gives 0.44. That supports a large change's direction, and not its size. The other quantities are unchecked. No measured shift was compared for Be. No measured shift was compared for V.", "limits": "There is no silicon channel, gate metal or fixed charge, and the layer was put at the interface by hand. The potentials have no explicit long-range electrostatics. PET-MAD's energies favour large dipoles more than r²SCAN's do, so it probably exaggerates differences between layers. The slab's free faces can set its gap. The melt's height is fixed by an assumed volume for each oxide, which the added thickness mostly repeats.", "note": "This is one small glass. Its step scatters from glass to glass by 0.6 to 1.2 V, depending on the layer, so only the mean of many is a prediction. A state's shares are as the DFT code divides it among the atoms, and another division would give other shares.", "zero_of_the_shifts": "The blank only adds HfO₂ to HfO₂, which should shift nothing, yet its vacuum step lies 0.26 ± 0.05 V from that of the stack with no layer, for an unknown cause. So the zero of these shifts is unsure by about that much, and those from the blank were mostly more negative than the measured ones.", "threshold_shift_of_all_cells_V": {"mean": 0.004, "standard_error": 0.084, "cells": 123, "mean_from_the_stack_with_no_layer": 0.261}, "r2SCAN": {"vacuum_step_hafnia_less_silica_eV": -0.061, "slab_gap_eV": 1.738, "highest_filled_state_shares": {"Si": 0.0, "O": 0.95, "Hf": 0.05, "Be": 0.0, "V": 0.0}, "lowest_empty_state_shares": {"Si": 0.01, "O": 0.27, "Hf": 0.0, "Be": 0.01, "V": 0.7}, "threshold_shift_V": -1.565, "largest_force_left_eV_per_angstrom": 0.111, "dopants": {"Be": {"effective_coordination_number": 3.19, "oxygen_bond_angstrom": 1.602, "share_of_its_oxygens_on_Si": 0.36, "share_of_its_oxygens_on_Hf": 0.45}, "V": {"effective_coordination_number": 3.44, "oxygen_bond_angstrom": 1.686, "share_of_its_oxygens_on_Si": 0.33, "share_of_its_oxygens_on_Hf": 0.33}}, "Si_O_Si_bridges": 43, "oxygens_on_one_Si": 10, "O_O_bonds": 0}, "structure_from_the_learned_potentials": {"cell_angstrom": [10.5, 10.5, 29.0], "elements": "Si Si O O Si O O Si O Si Si Si O O O O Si Si O O O O Si O O O O O Si O Si O O O O O Si O Si O Si O O O O O O O O O Si O Si Si Si Si O Si O O O O O Si Si O O O O O O Si O O O O O O Hf O O O O O Hf O O Hf O Hf O O Hf O O O Hf Hf O Hf Hf O O Hf O O O O Hf Hf O Hf Hf Hf O O O O Hf O O O O O O O Hf O Hf Hf O O Hf O O O O Hf Hf Hf O Hf O O Be V O O V O Be O O O V O Be O O O O Be V O O O", "tags": "1001111011100101110100101010010110101001110001111110100011100001001110101122122121122222211111211212222112122221212111122211111121222121212111221111111111111111111111", "positions_angstrom": [[7.439, 5.117, 13.18], [10.06, 7.42, 6.376], [2.42, 7.739, 7.515], [3.617, 8.241, 9.924], [2.774, 1.251, 12.254], [0.215, 3.393, 9.302], [6.383, 5.702, 10.012], [6.4, 3.985, 6.923], [6.721, 0.628, 11.052], [2.12, 9.074, 13.445], [10.316, 1.527, 12.548], [7.18, 6.887, 6.07], [9.618, 8.591, 7.428], [6.804, 0.58, 13.867], [2.889, 2.609, 8.439], [0.84, 9.482, 9.99], [9.437, 2.855, 10.157], [7.742, 5.04, 9.47], [6.654, 5.325, 5.98], [8.368, 5.825, 12.048], [2.307, 5.9, 5.719], [6.117, 7.909, 5.339], [5.235, 5.122, 10.971], [0.992, 3.598, 6.913], [4.261, 4.189, 10.079], [8.722, 7.001, 5.51], [9.472, 8.089, 11.08], [6.251, 1.048, 8.486], [8.091, 9.01, 7.793], [5.3, 3.171, 14.728], [3.432, 8.661, 8.365], [2.37, 0.972, 10.664], [3.062, 10.301, 13.019], [0.709, 1.144, 8.36], [8.187, 3.832, 10.418], [4.889, 4.062, 7.492], [9.435, 6.492, 11.034], [2.571, 5.163, 8.193], [4.986, 8.916, 5.964], [4.468, 6.401, 11.511], [1.676, 0.226, 9.365], [1.363, 1.634, 12.966], [0.806, 8.001, 5.472], [0.138, 6.085, 7.137], [6.625, 2.439, 6.341], [9.445, 1.495, 13.864], [8.71, 1.564, 9.481], [7.709, 9.045, 12.542], [10.015, 2.796, 11.65], [8.943, 6.119, 9.528], [4.073, 7.928, 11.431], [2.778, 10.134, 8.357], [10.418, 9.348, 11.312], [1.266, 2.675, 8.248], [3.678, 4.028, 8.559], [6.469, 0.862, 6.862], [2.784, 7.778, 12.524], [8.194, 0.934, 14.671], [5.885, 4.483, 12.368], [7.447, 4.266, 8.122], [7.717, 10.283, 6.806], [4.834, 8.659, 7.571], [3.55, 8.438, 5.278], [7.401, 0.622, 9.579], [1.484, 5.181, 6.967], [7.299, 7.582, 7.556], [9.815, 4.422, 16.414], [7.858, 9.581, 9.282], [9.79, 0.297, 11.598], [5.354, 0.035, 5.937], [0.688, 9.092, 12.711], [2.321, 7.546, 5.9], [0.794, 6.372, 14.08], [4.978, 1.023, 19.677], [3.612, 4.377, 23.671], [6.057, 7.872, 23.719], [7.889, 2.757, 18.075], [6.377, 6.12, 21.907], [7.494, 0.872, 22.187], [2.43, 7.783, 19.942], [3.656, 6.117, 21.711], [7.852, 2.046, 15.786], [4.894, 7.841, 19.812], [8.911, 9.619, 21.71], [7.495, 4.371, 22.193], [8.865, 7.872, 23.668], [3.611, 0.873, 23.662], [2.246, 7.869, 22.189], [6.052, 0.867, 23.712], [1.078, 4.143, 17.542], [8.182, 10.294, 17.751], [7.016, 4.506, 16.297], [6.459, 7.754, 18.491], [7.464, 6.26, 14.33], [8.859, 0.874, 23.663], [5.296, 6.138, 18.044], [1.17, 0.804, 18.409], [10.159, 6.12, 23.296], [2.108, 6.025, 17.941], [2.246, 4.371, 22.193], [4.91, 9.618, 23.29], [6.376, 2.622, 21.905], [1.131, 9.62, 21.909], [1.315, 7.918, 18.15], [2.531, 0.84, 20.063], [6.056, 4.367, 23.722], [7.653, 7.615, 20.031], [8.904, 2.625, 21.71], [4.908, 6.118, 23.298], [2.242, 0.872, 22.191], [3.655, 2.628, 21.712], [9.133, 6.06, 19.711], [7.497, 7.869, 22.192], [3.713, 2.689, 19.635], [1.127, 6.119, 21.902], [10.307, 4.387, 19.204], [2.547, 9.635, 18.15], [3.475, 1.412, 15.805], [9.199, 2.566, 19.644], [8.863, 4.377, 23.668], [3.659, 9.617, 21.706], [1.126, 2.62, 21.901], [7.626, 1.159, 20.034], [4.986, 4.285, 19.674], [2.528, 4.399, 20.088], [10.416, 1.043, 19.829], [8.465, 5.961, 16.066], [7.788, 3.74, 13.86], [10.158, 9.619, 23.298], [3.707, 6.056, 19.535], [0.807, 7.868, 23.718], [0.802, 0.872, 23.72], [4.908, 2.62, 23.297], [10.356, 2.258, 17.497], [0.806, 4.368, 23.719], [7.75, 4.365, 20.07], [3.615, 7.871, 23.661], [3.964, 9.665, 19.594], [10.157, 2.62, 23.295], [6.513, 4.408, 18.31], [1.881, 8.593, 14.937], [6.552, 1.013, 18.417], [6.382, 9.618, 21.899], [8.905, 6.122, 21.71], [4.959, 3.172, 13.21], [9.037, 9.264, 16.785], [2.267, 2.559, 18.193], [0.167, 9.65, 17.449], [4.098, 2.844, 16.082], [0.454, 5.952, 11.333], [9.008, 2.854, 16.801], [10.306, 7.518, 19.233], [5.194, 2.676, 17.63], [7.928, 5.965, 18.074], [1.628, 6.124, 12.65], [8.834, 10.027, 15.253], [0.778, 7.521, 15.153], [5.676, 9.639, 18.183], [10.296, 7.375, 16.319], [2.51, 4.827, 12.792], [2.809, 3.97, 16.169], [6.953, 3.397, 15.158], [6.52, 10.042, 12.432], [3.993, 2.248, 12.483], [7.804, 7.967, 16.734], [5.112, 8.975, 12.036]]}, "structure_after_r2SCAN": {"cell_angstrom": [10.5, 10.5, 29.0], "elements": "Si Si O O Si O O Si O Si Si Si O O O O Si Si O O O O Si O O O O O Si O Si O O O O O Si O Si O Si O O O O O O O O O Si O Si Si Si Si O Si O O O O O Si Si O O O O O O Si O O O O O O Hf O O O O O Hf O O Hf O Hf O O Hf O O O Hf Hf O Hf Hf O O Hf O O O O Hf Hf O Hf Hf Hf O O O O Hf O O O O O O O Hf O Hf Hf O O Hf O O O O Hf Hf Hf O Hf O O Be V O O V O Be O O O V O Be O O O O Be V O O O", "tags": "1001111011100101110100101010010110101001110001111110100011100001001110101122122121122222211111211212222112122221212111122211111121222121212111221111111111111111111111", "positions_angstrom": [[7.275, 5.071, 13.239], [10.06, 7.42, 6.376], [2.42, 7.739, 7.515], [3.539, 8.182, 9.912], [2.641, 1.126, 12.308], [0.219, 3.373, 9.326], [6.342, 5.653, 9.997], [6.4, 3.985, 6.923], [6.698, 0.653, 11.027], [1.955, 8.928, 13.488], [10.197, 1.473, 12.618], [7.18, 6.887, 6.07], [9.618, 8.591, 7.428], [6.624, 0.674, 13.779], [2.889, 2.609, 8.439], [0.722, 9.453, 9.963], [9.434, 2.827, 10.175], [7.711, 4.999, 9.496], [6.654, 5.325, 5.98], [8.237, 5.785, 12.114], [2.307, 5.9, 5.719], [6.117, 7.909, 5.339], [5.191, 5.139, 10.99], [0.992, 3.598, 6.913], [4.195, 4.238, 10.087], [8.722, 7.001, 5.51], [9.301, 8.077, 11.079], [6.251, 1.048, 8.486], [8.091, 9.01, 7.793], [4.992, 3.11, 14.731], [3.432, 8.661, 8.365], [2.269, 0.873, 10.703], [2.866, 10.187, 13.098], [0.709, 1.144, 8.36], [8.165, 3.784, 10.425], [4.889, 4.062, 7.492], [9.302, 6.476, 11.107], [2.571, 5.163, 8.193], [4.986, 8.916, 5.964], [4.575, 6.488, 11.555], [1.621, 0.175, 9.366], [1.247, 1.562, 13.021], [0.806, 8.001, 5.472], [0.138, 6.085, 7.137], [6.625, 2.439, 6.341], [9.294, 1.457, 13.921], [8.725, 1.537, 9.473], [7.499, 9.036, 12.56], [9.958, 2.736, 11.682], [8.892, 6.085, 9.578], [3.984, 7.944, 11.443], [2.778, 10.134, 8.357], [10.311, 9.29, 11.304], [1.266, 2.675, 8.248], [3.678, 4.028, 8.559], [6.469, 0.862, 6.862], [2.7, 7.685, 12.523], [7.977, 0.965, 14.685], [5.779, 4.448, 12.369], [7.447, 4.266, 8.122], [7.717, 10.283, 6.806], [4.834, 8.659, 7.571], [3.55, 8.438, 5.278], [7.401, 0.62, 9.577], [1.484, 5.181, 6.967], [7.299, 7.582, 7.556], [9.336, 4.298, 16.683], [7.842, 9.576, 9.275], [9.704, 0.23, 11.668], [5.354, 0.035, 5.937], [0.57, 8.908, 12.673], [2.321, 7.546, 5.9], [0.876, 6.101, 14.141], [4.253, 0.842, 19.754], [2.894, 4.184, 23.817], [5.339, 7.678, 23.864], [7.305, 2.61, 18.167], [5.658, 5.926, 22.052], [6.775, 0.678, 22.332], [1.788, 7.612, 20.063], [2.938, 5.923, 21.856], [7.564, 2.039, 15.796], [4.262, 7.647, 19.938], [8.192, 9.426, 21.855], [6.776, 4.177, 22.338], [8.146, 7.678, 23.813], [2.892, 0.679, 23.807], [1.527, 7.675, 22.334], [5.334, 0.674, 23.857], [0.527, 3.957, 17.902], [7.485, 10.37, 17.675], [6.582, 4.433, 16.35], [5.832, 7.58, 18.631], [7.274, 6.195, 14.406], [8.14, 0.68, 23.809], [4.69, 5.971, 18.156], [0.508, 0.609, 18.587], [9.44, 5.926, 23.441], [1.592, 5.823, 18.1], [1.527, 4.177, 22.338], [4.192, 9.424, 23.436], [5.657, 2.428, 22.05], [0.412, 9.427, 22.054], [0.691, 7.684, 18.204], [1.828, 0.621, 20.218], [5.338, 4.173, 23.868], [6.997, 7.43, 20.178], [8.186, 2.431, 21.856], [4.189, 5.925, 23.444], [1.524, 0.678, 22.337], [2.937, 2.434, 21.858], [8.449, 5.858, 19.871], [6.779, 7.676, 22.338], [3.028, 2.494, 19.816], [0.408, 5.926, 22.047], [9.645, 4.168, 19.432], [1.889, 9.437, 18.249], [3.105, 1.278, 15.725], [8.51, 2.358, 19.803], [8.144, 4.184, 23.814], [2.94, 9.424, 21.852], [0.407, 2.427, 22.047], [6.911, 1.001, 20.153], [4.309, 4.051, 19.682], [1.815, 4.2, 20.174], [9.714, 0.832, 19.975], [8.08, 5.845, 16.243], [7.554, 3.682, 13.927], [9.439, 9.426, 23.443], [3.084, 5.874, 19.656], [0.089, 7.674, 23.864], [0.083, 0.678, 23.866], [4.189, 2.427, 23.443], [9.793, 2.081, 17.668], [0.087, 4.174, 23.864], [7.042, 4.198, 20.18], [2.896, 7.677, 23.806], [3.269, 9.448, 19.737], [9.438, 2.427, 23.441], [5.914, 4.247, 18.36], [1.662, 8.41, 14.953], [5.848, 0.868, 18.533], [5.663, 9.425, 22.044], [8.186, 5.928, 21.856], [4.776, 3.062, 13.221], [8.405, 9.3, 16.862], [1.681, 2.314, 18.315], [-0.542, 9.462, 17.636], [3.72, 2.706, 16.061], [0.328, 5.962, 11.399], [8.504, 2.735, 16.972], [9.681, 7.205, 19.242], [4.748, 2.492, 17.604], [7.316, 5.845, 18.186], [1.582, 6.016, 12.641], [8.439, 9.996, 15.267], [0.637, 7.254, 15.21], [5.073, 9.455, 18.335], [10.112, 7.074, 16.33], [2.532, 4.75, 12.562], [2.455, 3.772, 16.332], [6.614, 3.348, 15.194], [6.371, 10.097, 12.401], [3.894, 2.089, 12.465], [7.408, 7.881, 16.884], [4.919, 9.118, 11.979]]}, "run_times": ["melt and quench of 2 cells with the learned potential PET-MAD, 64 runs (166 atoms): 1,975 to 5,824 s each on 4 vCPUs (AMD EPYC, Intel Xeon).", "r²SCAN relaxation, 127 runs (166 atoms): 112 to 1,187 s each on 16 vCPUs (AMD EPYC, Intel Xeon).", "HSE06 single point, 4 runs (166 atoms): 580 to 856 s each on 16 vCPUs (AMD EPYC, Intel Xeon)."]}